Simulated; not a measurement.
{"formula": "BaSn2", "space_group": "I4_1/amd", "property": "Bader charges", "method": {"name": "r²SCAN, with Bader's analysis of the density", "program": "our DFT code", "known_error": "In our tests on over 100 crystals, our DFT code's and VASP's mean charges of an element differed by 0.01 e in the median, and by about 0.3 e at most, in perchlorates, where our DFT code's match a calculation with all the electrons."}, "notes": ["A Bader charge is not an oxidation state: in a salt it's usually smaller, and in an alloy it also counts how the atoms share the space.", "Our own script averages the atoms' charges, and gives any maximum of the density on a bond between two like atoms of a non-metal or metalloid to those atoms.", "Electrons between the atoms, as in an electride, count as an atom's unless the density has a maximum there.", "The values leave out spin–orbit coupling."], "values": {"mean_charges_e": {"Ba": 1.28, "Sn": -0.64}, "mean_basin_volumes_Å3": {"Ba": 31.4, "Sn": 39.0}}, "structure": {"origin_choice": 2, "cell": {"a": 5.15, "c": 16.502}, "sites": [["Ba", "4a", 0, 0.75, 0.125], ["Sn", "8e", 0, 0.25, 0.2903]], "relaxed_in": "r²SCAN", "starting_structure": "a guess, made by putting other elements into another crystal's structure, and relaxing or resizing it with learned potentials"}, "ground_state": {"method": "r²SCAN", "program": "our DFT code", "energy_above_hull_meV_per_atom": 68, "magnetic_order": "none"}, "notes_on_the_results": {"notes": ["The remaining notes are on the crystal's structure and ground state.", "The crystal lies 68 meV per atom above another structure of this formula, a measured one (COD 8102994) in space group P-3m1."]}, "run_times": {"this_property": ["Our DFT code, r²SCAN single point with Bader charges (6 atoms, 392 k-points): 18 s on 4 vCPUs (Intel Xeon)."]}}